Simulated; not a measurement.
{"formula": "Ho3GaS6", "space_group": "Cmc2_1", "property": "effective masses", "method": {"name": "r²SCAN without spin–orbit coupling or phonons, as the bare bands' conductivity masses, averaged over each edge's carriers at 300 K", "program": "Our DFT code and BoltzTraP2 26.3.1", "known_error": "We have no test with 4f electrons in the core, and in our tests against HSE06 with spin–orbit coupling, r²SCAN's mean masses were 8% off for the electrons of 12 semiconductors and 13% off for the holes of nine, which were mostly too light."}, "notes": ["A carrier's mass is the harmonic mean over directions.", "The distance to the next band is the least at one k-point, among the states within 0.1 eV of the edge.", "Real 4f levels, which are left out, can lie within the gap, and then take the place of a band edge.", "Coordinates of k are in the reciprocal axes of the conventional cell.", "The remaining notes are on the crystal's structure and ground state.", "Ho is calculated as trivalent, with its 4f electrons held in the core, so their moment and levels are left out. Its PAW file is pslibrary's, regenerated with an added f projector that was set by agreement with VASP.", "The gap in r²SCAN is usually too narrow, but the 4f levels that are left out, above all Pr's and Tb's, can really lie inside a wide gap, and make the real one narrower still."], "structure": {"cell": {"a": 10.622, "b": 13.193, "c": 6.415}, "sites": [["Ho", "4a", 0, 0.0978, 0], ["Ho", "8b", 0.1848, 0.4006, 0.0896], ["Ga", "4a", 0, 0.299, 0.626], ["S", "4a", 0, 0.2826, 0.275], ["S", "4a", 0, 0.4595, 0.7714], ["S", "8b", 0.1627, 0.0307, 0.2936], ["S", "8b", 0.1656, 0.2325, 0.8054]], "relaxed_in": "r²SCAN", "starting_structure": "a calculated one from the Materials Project"}, "values": {"electron_mass_mₑ": 0.86, "electron_masses_by_direction_mₑ": {"along b": 0.85, "along c": 0.86, "along a": 0.86}, "electron_density_of_states_mass_mₑ": 2.4, "effective_density_of_conduction_states_at_300_K_per_cm3": 9.2e+19, "conduction_bottom_at": "zone-boundary point k = (0, 1, 0)", "distance_to_the_next_conduction_band_eV": 0.0, "hole_mass_mₑ": 0.78, "hole_masses_by_direction_mₑ": {"along a": 0.37, "along c": 0.9, "along b": 32}, "hole_density_of_states_mass_mₑ": 1.6, "effective_density_of_valence_states_at_300_K_per_cm3": 5.2e+19, "valence_top_at": "Γ", "distance_to_the_next_valence_band_eV": 0.05}, "ground_state": {"method": "r²SCAN", "program": "our DFT code", "energy_above_hull_meV_per_atom": 0, "magnetic_order_without_4f_moments": "none"}, "run_times": {"this_property": ["Our DFT code, r²SCAN single point with band energies, 6 runs (20 atoms, 24 k-points): from 13 s (bands at 27 k-points) to 71 s (bands at 320 k-points) on 16 vCPUs (AMD EPYC), summing to 4.8 min.", "BoltzTraP2, band interpolation and Boltzmann transport (20 atoms, 7 bands, 669 irreducible k-points): 19 s on 4 vCPUs (AMD EPYC).", "Together these used 77 vCPU-minutes."]}}